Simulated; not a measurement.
{"formula": "Ca4TeSe3", "space_group": "P2/c", "property": "refractive index and optical absorption", "method": {"name": "r²SCAN+rVV10 by independent particles, moved to HSE06's gap, without excitons, local fields, phonons or spin–orbit coupling", "program": "dft", "known_error": "In our tests on 54 crystals with direct gaps over 1.2 eV, it missed the refractive index measured below the gap by 3% on average, while Abbe numbers were about a quarter too high, and absorption near the edge was often only half the measured."}, "notes": ["If p, d or f levels of Te form a band edge, spin–orbit coupling mixes them, which can brighten a weak or forbidden transition, though not one that parity forbids, and can shrink the spread between polarisations.", "The onsets share the error of HSE06's gap. In our tests on 150 semiconductors to which it gave 1 to 4 eV, HSE06 missed the measured gap by 0.3 eV on average, and was up to about 1 eV too narrow in ionic ones.", "The remaining notes are on the crystal's structure and ground state.", "The gap in r²SCAN+rVV10 is typically 20 to 30% too narrow, by our tests.", "With spin–orbit coupling a gap in r²SCAN+rVV10 is usually too narrow, so it needn't be nearer the real one than the gap without."], "caution": "Some of these results are doubtful; see the notes after them.", "structure": {"cell": {"a": 7.377, "b": 8.523, "c": 7.371, "beta": 109.51}, "sites": [["Ca", "4g", 0.2521, 0.1178, 0.0077], ["Ca", "4g", 0.2634, 0.3673, 0.4978], ["Te", "2e", 0, 0.6257, 0.25], ["Se", "2e", 0, 0.1231, 0.25], ["Se", "2f", 0.5, 0.3728, 0.25], ["Se", "2f", 0.5, 0.8769, 0.25]], "relaxed_in": "r²SCAN+rVV10", "starting_structure": "a calculated one from the Alexandria database"}, "values": {"refractive_index_at_long_wavelengths": 2.3, "electronic_permittivity": 5.31, "refractive_index_at_589_nm": 2.43, "birefringence_at_long_wavelengths": 0.001, "birefringence_at_589_nm": 0.002, "abbe_number": null, "onset_of_direct_absorption_at_1_per_μm_eV": 3.49, "onset_above_band_gap_eV": 0.85, "onset_of_direct_absorption_at_10_per_μm_eV": 3.77, "direct_absorption_at_589_nm_per_μm": 0, "efficiency_of_an_ideal_solar_cell_0.5_μm_thick_by_direct_absorption_percent": 1.4}, "ground_state": {"method": "r²SCAN+rVV10", "program": "dft", "energy_above_hull_meV_per_atom": 20, "magnetic_order": "none"}, "notes_on_the_results": {"notes": ["Every transition is moved up by 0.47 eV, which makes the least direct gap 2.64 eV, as in HSE06. That is also its band gap.", "The transition across r²SCAN+rVV10's least direct gap, at Γ, is forbidden or nearly so: its Kane energy 2|p|²/m is under 0.01 eV. The first transition at that point whose mean Kane energy is 1 eV or more lies 0.97 eV higher.", "Direct absorption that is under 1 per μm, but can still matter in a thick piece, begins at the least direct gap of 2.64 eV.", "Some polarisation reaches 1 per μm at 3.26 eV, and at 3.57 eV all of them do, a spread of 0.31 eV. The first polarisation lies at 26° from c and the last along b, 90° apart.", "Up to 10 eV, the mean ε₂, smoothed by 0.1 eV, has a peak of 8.4 at 6.5 eV.", "The mean index rises by 0.1069 from 656 to 486 nm, for an Abbe number of 13.4, which doesn't count, since the crystal absorbs at or near those wavelengths.", "Sunlight (AM1.5G) offers 4.6 mA/cm² above the band gap of 2.64 eV, of which a film 500 nm thick on a mirror, with no reflection at its front, absorbs 0.6. With only the radiative loss of a perfect absorber with that gap, a film's efficiency would be 1.4%.", "Spin–orbit coupling, which is left out, narrows the least direct gap by 0.19 eV, and may move the onsets by as much."]}, "run_times": {"this_property": ["HSE06 single point with band energies (16 atoms, 3×3×3 k-mesh, bands at 3 k-points): 48 s on 16 vCPUs (AMD EPYC).", "r²SCAN+rVV10 single point with independent-particle optics, 2 runs (16 atoms, 40 k-points): 55 s (1 k-point for the optics, 70 empty bands) and 19 min (119 empty bands, k·p interpolation between the k-points) on 4 vCPUs (AMD EPYC).", "Together these used 94 vCPU-minutes."]}}